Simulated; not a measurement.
{"material": "amorphous SiO₂/largely crystalline HfO₂ with an oxide layer of 50% B and 50% Bi", "family": "dipole layers between amorphous silica and largely crystalline hafnia", "design": {"dopant": "Bi", "codopant": "B", "share": 50}, "added_cations_1e14_per_cm2": {"B": 3.63, "Bi": 3.63}, "method": "Learned potentials made this structure. NEP89 quenched the two films, and PET-MAD relaxed them, and then, with every mass set to 25 u, melted the middle of the stack at 5000 K, held it at 3200 K for 4.5 ps, cooled it to 1400 K in 9 ps and then to 100 K, and relaxed it. r²SCAN at 500 eV (PAW, Γ point, dipole correction) then relaxed it for up to 12 steps, towards 0.12 eV/Å. Atoms tagged 0 stayed where the potentials put them, and those tagged 2 moved as one body. The undoped stacks' and crystalline oxides' values were calculated beforehand in the DFT code, with the same PAW files. A threshold shift is the vacuum step of a blank, which is the same stack with a layer of HfO₂, less this stack's.", "check_against_measurements": "This method missed its check: for six elements, differences between mean shifts were 0.32 V off, where 0.25 was allowed and predicting no change gives 0.44. That supports a large change's direction, and not its size. The other quantities are unchecked. No measured shift was compared for B. No measured shift was compared for Bi.", "limits": "There is no silicon channel, gate metal or fixed charge, and the layer was put at the interface by hand. The potentials have no explicit long-range electrostatics. PET-MAD's energies favour large dipoles more than r²SCAN's do, so it probably exaggerates differences between layers. The slab's free faces can set its gap. The melt's height is fixed by an assumed volume for each oxide, which the added thickness mostly repeats.", "note": "This is one small glass. Its step scatters from glass to glass by 0.6 to 1.2 V, depending on the layer, so only the mean of many is a prediction. A state's shares are as the DFT code divides it among the atoms, and another division would give other shares.", "zero_of_the_shifts": "The blank only adds HfO₂ to HfO₂, which should shift nothing, yet its vacuum step lies 0.26 ± 0.05 V from that of the stack with no layer, for an unknown cause. So the zero of these shifts is unsure by about that much, and those from the blank were mostly more negative than the measured ones.", "threshold_shift_of_all_cells_V": {"mean": -0.601, "standard_error": 0.066, "cells": 128, "mean_from_the_stack_with_no_layer": -0.336}, "r2SCAN": {"vacuum_step_hafnia_less_silica_eV": -1.274, "slab_gap_eV": 3.919, "highest_filled_state_shares": {"O": 0.94, "Si": 0.0, "Hf": 0.04, "Bi": 0.01, "B": 0.0}, "lowest_empty_state_shares": {"O": 0.42, "Si": 0.01, "Hf": 0.03, "Bi": 0.51, "B": 0.03}, "threshold_shift_V": -0.246, "largest_force_left_eV_per_angstrom": 0.074, "dopants": {"B": {"effective_coordination_number": 2.98, "oxygen_bond_angstrom": 1.371, "share_of_its_oxygens_on_Si": 0.36, "share_of_its_oxygens_on_Hf": 0.36}, "Bi": {"effective_coordination_number": 3.21, "oxygen_bond_angstrom": 2.142, "share_of_its_oxygens_on_Si": 0.27, "share_of_its_oxygens_on_Hf": 0.45}}, "Si_O_Si_bridges": 44, "oxygens_on_one_Si": 8, "O_O_bonds": 0}, "structure_from_the_learned_potentials": {"cell_angstrom": [10.5, 10.5, 29.0], "elements": "O Si O Si O O O Si O O Si Si O O Si Si O Si O Si O O O O O O Si O O Si Si O Si O O O O O O O O O Si O Si Si Si Si O O O O O O O O Si Si O O O O Si Si O O Si O O O O Si O O Hf O Hf O O O O O O O Hf Hf O Hf O O O O O O O O O O O Hf O Hf O O O Hf Hf O Hf O Hf O O O O Hf O O O O O Hf Hf Hf O Hf O Hf O O O O O Hf Hf O Hf Hf Hf O Hf O Hf O Bi O O Bi O B O O B O B O O O O O O Bi B Bi", "tags": "10011010111001110001011000111001110010000001100101111000100010110011111012112111111111122212211122222221211122212221212122211111222121122221112211111111111111111111", "positions_angstrom": [[5.896, 1.274, 12.054], [8.084, 5.656, 6.516], [2.458, 1.23, 7.712], [1.706, 0.875, 11.945], [4.108, 6.128, 9.84], [4.621, 7.228, 5.421], [2.42, 3.209, 9.736], [8.967, 0.831, 7.1], [4.128, 7.233, 12.161], [5.807, 8.337, 10.43], [2.882, 3.499, 11.236], [7.81, 8.662, 6.717], [7.625, 8.585, 8.35], [7.831, 5.118, 15.009], [3.166, 6.423, 11.128], [6.658, 9.28, 9.448], [8.011, 5.58, 8.144], [2.859, 3.557, 5.683], [8.404, 7.239, 6.189], [9.058, 5.103, 13.918], [5.014, 1.647, 7.159], [10.423, 5.281, 14.752], [8.994, 1.86, 11.137], [6.356, 9.006, 6.085], [0.539, 3.223, 7.88], [4.599, 8.04, 7.884], [5.841, 2.598, 11.133], [9.324, 4.406, 10.277], [8.957, 6.292, 12.791], [5.016, 5.669, 5.835], [3.93, 6.607, 8.31], [7.455, 10.368, 10.321], [1.239, 7.395, 9.136], [2.614, 5.024, 11.749], [9.648, 1.973, 6.152], [4.716, 5.544, 7.413], [1.331, 0.719, 10.352], [10.43, 6.488, 8.868], [6.643, 5.344, 5.751], [5.637, 10.237, 8.674], [2.336, 6.854, 8.068], [2.965, 3.714, 7.294], [6.07, 1.26, 8.306], [7.065, 3.63, 11.338], [5.564, 7.985, 11.977], [10.417, 3.417, 6.362], [4.815, 8.59, 6.355], [8.621, 0.287, 11.346], [9.85, 0.458, 8.395], [9.809, 9.818, 10.828], [6.152, 0.672, 14.674], [2.112, 2.453, 12.186], [1.86, 7.237, 10.642], [3.967, 4.629, 5.088], [7.546, 1.38, 7.658], [0.984, 8.976, 8.96], [6.407, 0.208, 13.162], [3.644, 0.997, 6.57], [3.87, 9.921, 6.14], [9.304, 4.615, 6.131], [4.465, 3.366, 11.428], [1.226, 3.705, 5.379], [9.022, 5.8, 9.438], [8.667, 3.431, 11.422], [8.76, 9.914, 6.312], [3.258, 1.998, 5.323], [0.249, 10.269, 9.569], [5.566, 9.295, 12.959], [5.865, 2.224, 9.566], [8.259, 6.746, 10.55], [0.408, 0.67, 12.924], [2.073, 2.758, 8.247], [0.341, 5.442, 17.834], [3.297, 9.092, 22.09], [6.947, 6.35, 16.39], [0.115, 2.492, 18.133], [1.545, 7.978, 22.376], [10.382, 8.04, 18.482], [5.38, 8.025, 16.33], [1.536, 2.567, 20.285], [6.89, 7.51, 18.27], [8.662, 5.248, 19.742], [5.023, 2.196, 20.162], [1.516, 5.19, 20.074], [3.123, 1.231, 19.793], [3.312, 6.257, 19.757], [3.672, 10.1, 18.738], [10.296, 0.065, 23.478], [8.544, 4.163, 23.905], [5.043, 4.162, 23.912], [3.42, 7.722, 14.88], [8.547, 1.357, 23.854], [1.547, 9.417, 23.902], [5.002, 7.699, 20.151], [4.946, 3.3, 16.304], [3.225, 7.624, 18.17], [10.295, 9.093, 22.089], [8.544, 9.415, 23.904], [5.045, 6.606, 23.855], [3.297, 5.312, 23.481], [10.292, 1.316, 21.894], [3.297, 0.062, 23.481], [1.542, 6.607, 23.847], [8.518, 2.488, 20.282], [1.541, 1.358, 23.851], [10.214, 1.445, 19.735], [10.298, 6.38, 19.752], [6.485, 5.082, 17.806], [6.795, 0.063, 23.481], [3.298, 3.843, 22.09], [8.544, 2.727, 22.379], [8.742, 0.033, 19.715], [6.791, 3.844, 22.091], [3.297, 1.316, 21.899], [5.046, 9.414, 23.908], [1.531, 3.85, 18.541], [6.79, 6.566, 21.899], [6.556, 2.317, 18.092], [6.793, 9.094, 22.089], [1.332, 0.089, 19.739], [10.295, 6.565, 21.894], [8.544, 7.978, 22.378], [6.794, 5.312, 23.483], [1.744, 8.998, 18.61], [5.107, 5.06, 19.97], [8.464, 8.934, 18.498], [9.295, 10.176, 17.162], [5.07, 8.656, 18.37], [1.548, 4.165, 23.904], [3.296, 6.566, 21.897], [5.049, 1.357, 23.857], [6.518, 10.016, 18.7], [8.546, 6.604, 23.848], [4.981, 3.641, 18.403], [6.924, 6.108, 19.791], [10.296, 3.841, 22.089], [5.045, 7.976, 22.38], [1.547, 2.727, 22.377], [10.296, 5.313, 23.478], [1.672, 7.728, 20.264], [6.977, 1.277, 19.699], [8.516, 7.744, 20.249], [5.044, 2.726, 22.381], [6.794, 1.318, 21.897], [6.855, 2.534, 15.544], [6.793, 7.045, 12.439], [9.1, 3.76, 12.964], [4.152, 4.224, 14.588], [5.852, 3.432, 13.874], [0.38, 10.406, 14.067], [1.149, 9.862, 16.848], [3.163, 2.48, 18.278], [10.409, 10.311, 16.419], [8.008, 10.471, 12.827], [4.554, 7.318, 15.463], [5.128, 6.069, 15.216], [1.096, 9.233, 14.16], [8.694, 7.336, 16.495], [10.25, 0.399, 15.166], [3.292, 4.944, 18.146], [2.919, 10.43, 12.432], [3.08, 9.794, 14.488], [8.009, 6.688, 11.904], [0.228, 6.802, 16.18]]}, "structure_after_r2SCAN": {"cell_angstrom": [10.5, 10.5, 29.0], "elements": "O Si O Si O O O Si O O Si Si O O Si Si O Si O Si O O O O O O Si O O Si Si O Si O O O O O O O O O Si O Si Si Si Si O O O O O O O O Si Si O O O O Si Si O O Si O O O O Si O O Hf O Hf O O O O O O O Hf Hf O Hf O O O O O O O O O O O Hf O Hf O O O Hf Hf O Hf O Hf O O O O Hf O O O O O Hf Hf Hf O Hf O Hf O O O O O Hf Hf O Hf Hf Hf O Hf O Hf O Bi O O Bi O B O O B O B O O O O O O Bi B Bi", "tags": "10011010111001110001011000111001110010000001100101111000100010110011111012112111111111122212211122222221211122212221212122211111222121122221112211111111111111111111", "positions_angstrom": [[5.912, 1.258, 12.015], [8.084, 5.656, 6.516], [2.458, 1.23, 7.712], [1.788, 0.862, 11.87], [4.11, 6.117, 9.833], [4.621, 7.228, 5.421], [2.454, 3.227, 9.724], [8.967, 0.831, 7.1], [4.163, 7.226, 12.141], [5.826, 8.316, 10.412], [2.93, 3.511, 11.222], [7.81, 8.662, 6.717], [7.625, 8.585, 8.35], [8.027, 5.04, 14.951], [3.177, 6.423, 11.124], [6.661, 9.28, 9.443], [8.011, 5.58, 8.144], [2.859, 3.557, 5.683], [8.404, 7.239, 6.189], [9.214, 5.065, 13.824], [5.014, 1.647, 7.159], [10.612, 5.262, 14.59], [9.033, 1.836, 11.066], [6.356, 9.006, 6.085], [0.539, 3.223, 7.88], [4.599, 8.04, 7.884], [5.882, 2.606, 11.125], [9.37, 4.387, 10.215], [9.012, 6.274, 12.742], [5.016, 5.669, 5.835], [3.93, 6.607, 8.31], [7.472, 10.349, 10.317], [1.24, 7.396, 9.136], [2.637, 5.024, 11.754], [9.648, 1.973, 6.152], [4.716, 5.544, 7.413], [1.365, 0.731, 10.29], [10.43, 6.488, 8.868], [6.643, 5.344, 5.751], [5.637, 10.237, 8.674], [2.336, 6.854, 8.068], [2.965, 3.714, 7.294], [6.07, 1.26, 8.306], [7.129, 3.615, 11.285], [5.6, 7.974, 11.96], [10.417, 3.417, 6.362], [4.815, 8.59, 6.355], [8.654, 0.275, 11.32], [9.85, 0.458, 8.395], [9.837, 9.803, 10.809], [6.201, 0.687, 14.639], [2.192, 2.43, 12.152], [1.869, 7.234, 10.639], [3.967, 4.629, 5.088], [7.546, 1.38, 7.658], [0.984, 8.976, 8.96], [6.447, 0.211, 13.131], [3.644, 0.997, 6.57], [3.87, 9.921, 6.14], [9.304, 4.615, 6.131], [4.52, 3.407, 11.428], [1.226, 3.705, 5.379], [9.034, 5.789, 9.421], [8.728, 3.406, 11.354], [8.76, 9.914, 6.312], [3.258, 1.998, 5.323], [0.263, 10.274, 9.553], [5.614, 9.29, 12.935], [5.864, 2.228, 9.557], [8.258, 6.718, 10.527], [0.475, 0.646, 12.817], [2.073, 2.758, 8.247], [0.602, 5.412, 17.673], [3.578, 9.051, 21.929], [7.16, 6.344, 16.261], [0.411, 2.439, 17.965], [1.825, 7.937, 22.215], [10.653, 8.007, 18.322], [5.593, 8.038, 16.19], [1.814, 2.545, 20.121], [7.133, 7.489, 18.114], [8.922, 5.227, 19.585], [5.302, 2.17, 19.998], [1.779, 5.157, 19.914], [3.394, 1.204, 19.635], [3.577, 6.225, 19.605], [3.934, 10.073, 18.596], [10.576, 0.024, 23.318], [8.824, 4.121, 23.744], [5.323, 4.121, 23.751], [3.578, 7.71, 14.819], [8.827, 1.316, 23.692], [1.828, 9.375, 23.741], [5.278, 7.669, 20.001], [5.187, 3.312, 16.179], [3.496, 7.596, 18.025], [10.575, 9.051, 21.928], [8.824, 9.373, 23.743], [5.325, 6.564, 23.694], [3.577, 5.271, 23.32], [10.572, 1.274, 21.733], [3.578, 0.02, 23.32], [1.822, 6.565, 23.686], [8.801, 2.453, 20.114], [1.821, 1.317, 23.69], [10.495, 1.413, 19.577], [10.564, 6.342, 19.586], [6.733, 5.067, 17.675], [7.076, 0.022, 23.32], [3.578, 3.801, 21.929], [8.824, 2.686, 22.218], [9.028, 0.006, 19.528], [7.072, 3.802, 21.93], [3.577, 1.274, 21.738], [5.326, 9.372, 23.747], [1.802, 3.817, 18.377], [7.07, 6.525, 21.738], [6.825, 2.287, 17.916], [7.073, 9.053, 21.928], [1.61, 0.058, 19.589], [10.575, 6.524, 21.733], [8.824, 7.937, 22.217], [7.074, 5.27, 23.322], [2.014, 8.969, 18.466], [5.364, 5.028, 19.834], [8.719, 8.895, 18.343], [9.54, 10.125, 16.999], [5.331, 8.644, 18.228], [1.828, 4.123, 23.743], [3.577, 6.524, 21.736], [5.329, 1.315, 23.696], [6.781, 9.988, 18.58], [8.827, 6.562, 23.687], [5.241, 3.614, 18.269], [7.182, 6.086, 19.64], [10.576, 3.799, 21.928], [5.325, 7.934, 22.219], [1.827, 2.686, 22.216], [10.576, 5.271, 23.317], [1.943, 7.697, 20.105], [7.258, 1.252, 19.538], [8.784, 7.715, 20.083], [5.324, 2.684, 22.22], [7.074, 1.276, 21.736], [7.084, 2.506, 15.452], [6.833, 7.038, 12.431], [9.216, 3.723, 12.878], [4.391, 4.212, 14.45], [6.084, 3.427, 13.757], [0.503, 10.414, 13.973], [1.411, 9.878, 16.72], [3.434, 2.443, 18.116], [10.668, 10.336, 16.307], [8.05, 10.49, 12.807], [4.745, 7.32, 15.353], [5.33, 6.078, 15.089], [1.163, 9.202, 14.056], [8.922, 7.309, 16.351], [10.521, 0.504, 15.096], [3.56, 4.917, 17.995], [2.991, 10.413, 12.361], [3.149, 9.766, 14.426], [8.04, 6.667, 11.882], [0.447, 6.778, 16.015]]}, "run_times": ["melt and quench of 2 cells with the learned potential PET-MAD, 64 runs (164 atoms): 2,165 to 8,249 s each on 4 vCPUs (AMD EPYC, Intel Xeon).", "r²SCAN relaxation, 128 runs (164 atoms): 113 to 926 s each on 16 vCPUs (AMD EPYC, Intel Xeon).", "HSE06 single point, 4 runs (164 atoms): 850 to 1,168 s each on 16 vCPUs (Intel Xeon)."]}